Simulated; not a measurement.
{"formula": "SrN2", "space_group": "I4/mmm", "property": "phonon-limited electrical resistivity", "method": {"name": "An attempt at harmonic phonons and their coupling to the electrons by linear response in r²SCAN, without spin–orbit coupling, and then at the Boltzmann equation, whose result our own script scales to the converged plasma energy", "program": "dft", "known_error": "In our tests it gave 0.35 to 1.6 times the measured resistivities of 37 compounds, and typically 0.85 times."}, "notes": ["The remaining notes are on the crystal's structure and ground state.", "The measured crystal that matches it was made under high pressure, and may be only metastable at normal pressure.", "r²SCAN makes azides too stable beside N₂. So an azide can seem stable though the real one would release energy by giving off N₂."], "caution": "Some of these results are doubtful; see the notes after them.", "structure": {"cell": {"a": 3.832, "c": 6.302}, "sites": [["Sr", "2a", 0, 0, 0], ["N", "4e", 0, 0, 0.4001]], "relaxed_in": "r²SCAN", "starting_structure": "a measured one from the Crystallography Open Database"}, "values": {"resistivity_300K_microohm_cm": null}, "ground_state": {"method": "r²SCAN", "program": "dft", "energy_above_hull_meV_per_atom": 0, "magnetic_order": "antiferromagnetic"}, "notes_on_the_results": {"notes": ["No value is given. The ground state has moments, which a run in PBEsol didn't keep, and this calculation is of the crystal without them.", "The run for the linear response has 12.5 times as many states at the Fermi level as the ground state's, so its coupling could be that of another state. Relaxed again, its volume is 1.8% smaller. The run's numbers follow all the same. They may be far off.", "The DFT code relaxed the crystal again in r²SCAN, where its volume is 1.8% smaller. Linear response gave its harmonic phonons and their coupling to the electrons, on a mesh that stands for a supercell 12 Å wide. The electrons' smearing of 0.4 eV, with which the phonons were calculated, can hide a weak charge-density wave. For the sums over the Fermi surface, the phonons and their coupling were interpolated onto a much denser mesh.", "By the Boltzmann equation, phonons give a perfect crystal 13.4 μΩ cm at 300 K, as the inverse of its mean conductivity. It is 17.6 in the plane of a and b, and 9.14 along c.", "Carriers, in r²SCAN: a plasma energy of 5.11 eV, 0.47 states per eV per atom at the Fermi level, and a root mean square speed of 0.57 × 10⁶ m/s. The plasma energy is a root mean square over directions. It is 4.28 in the plane of a and b, and 6.47 along c.", "Scattering: λ = 0.31, and λ_tr = 0.34 with each collision counted by how much it turns the current. Half of λ_tr comes from phonons under 28.8 meV. The lifetime, by Drude's formula, is 13.9 fs.", "In μΩ cm, the resistivity is 1207 λ_tr over the square of the plasma energy in eV, times 0.88 for how fully 300 K excites the phonons, and times 0.97 for the rest: the current favours the states that scatter least, and the bands change within kT of the Fermi level. With only the temperature and the phonons' excitation changed, as in Ziman's formula, it rises by 0.398% per K at 300 K, and falls to 1.49 μΩ cm at 77 K, where that formula errs high. Half of the resistivity at 77 K comes from phonons under 13.5 meV.", "The mean free path, weighted by the current, is 9.37 nm. A square wire 8 nm wide along c, the best of three directions at right angles, would have 14.1 μΩ cm, if its walls scatter every electron diffusely. Wires in other directions may differ: in our two tests on cubic metals, they gave up to 7% more in NiAl, and about twice as much in ReO₃.", "By Drude's formula, the resistivity is scaled from the plasma energy on the Fermi surface's mesh to the converged one. The mean free path isn't scaled, and its change with the mesh isn't given. With an eighth of the points on the mesh for the Fermi surface, the resistivity comes out 1% lower, and the wire's differs by 1%. The full mesh's density of states is within 3% of the converged one. The phonons' own mesh wasn't refined. At q = (0.5, 0, 0.5) in the reciprocal axes of the cell that is given, where a distortion would double the primitive cell, the phonons are merely interpolated, so an instability there could be missed.", "The remaining notes are on the crystal's structure and ground state.", "Only some starts reach its moments, and DFT often gives such a metal moments that the real one lacks, so this one's may not be real.", "The ground state's bands, in r²SCAN, touch or overlap only slightly, and that functional can close a real gap."]}, "run_times": {"this_property": ["r²SCAN single point (3 atoms, 200 k-points): 4 s on 4 vCPUs (AMD EPYC).", "r²SCAN relaxation (3 atoms, 800 k-points, 5 steps): 6 s on 4 vCPUs (AMD EPYC).", "r²SCAN relaxation (3 atoms, 4,800 k-points, 4 steps): 7 s on 16 vCPUs (AMD EPYC).", "r²SCAN DFPT electron–phonon coupling with its ground state, Boltzmann resistivity and Eliashberg equations (3 atoms, 864 k-points, 32-point q-mesh, 16,384-point fine k- and q-mesh): 15 min on 16 vCPUs (AMD EPYC).", "Together these used 4.1 vCPU-hours."]}}